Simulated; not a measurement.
{"formula": "Zr3FeRh2", "space_group": "P4/mmm", "property": "magnetic ground state among collinear orders", "method": {"name": "r²SCAN", "program": "dft", "known_error": "On metals of V to Ni other than oxides and halides in our tests, it told rightly whether a magnet has a net moment or is an antiferromagnet in 82 of 96, made strong magnets' net moments 14% too large on average, and gave moments to 13 of 22 that have no magnetic order. Its competing phases and elements may have used any of our builds. Put on one zero, their energies agreed within 0.13 meV per atom in nine of ten, but about one magnetic run in fifty ended in another state."}, "notes": ["The moments are spins alone, and a site's is that within a sphere whose radius is about 0.4 of its atom's shortest bond.", "A label such as Zr2 counts that element's sites, in the structure's order.", "The polarisation is averaged over about 0.1 eV.", "Moments that are too large can reverse the polarisation's sign, as they do in iron.", "r²SCAN puts the magnetic metals Cr, Fe and Co too low in energy beside many of their compounds, so one that has been made can seem unstable, most of all where that element is among its competing phases.", "In our tests r²SCAN made most magnetic metals' net moments too large, a few by over half. A weak moment can be several times too large, and even a large one may not be real."], "caution": "Some of these results are doubtful; see the notes after them.", "structure": {"cell": {"a": 3.264, "c": 9.737}, "sites": [["Zr", "1a", 0, 0, 0], ["Zr", "2g", 0, 0, 0.3404], ["Fe", "1d", 0.5, 0.5, 0.5], ["Rh", "2h", 0.5, 0.5, 0.1632]], "relaxed_in": "r²SCAN", "starting_structure": "a calculated one from the Alexandria database"}, "values": {"magnetic_order": "ferromagnetic", "kind_of_order_is_decided_in_this_method": true, "net_moment_μB_per_formula_unit": 1.09, "magnetisation_T": 0.12, "site_moments_μB": {"Zr2": -0.27, "Fe": 1.91, "Rh": 0.1}, "spin_polarisation_at_fermi_level_percent": 18, "list_of_orders": [{"order": "parallel spins", "energy_meV_per_magnetic_atom": 0}, {"order": "spins opposed in none of the Fe–Fe pairs at 3.26 Å, none at 4.62 Å and half at 9.74 Å", "energy_meV_per_magnetic_atom": 6.1}, {"order": "spins opposed in none of the Fe–Fe pairs at 3.26 Å, none at 4.62 Å and all at 9.74 Å", "energy_meV_per_magnetic_atom": 16.2}, {"order": "spins opposed in half of the Fe–Fe pairs at 3.26 Å, all at 4.62 Å and none at 9.74 Å", "energy_meV_per_magnetic_atom": 106}, {"order": "spins opposed in all of the Fe–Fe pairs at 3.26 Å, none at 4.62 Å and none at 9.74 Å", "energy_meV_per_magnetic_atom": 185}]}, "ground_state": {"method": "r²SCAN", "program": "dft", "energy_above_hull_meV_per_atom": 54}, "notes_on_the_results": {"notes": ["By their coarse meshes of k-points, the list's energies can be several meV off.", "The opposed moments on Zr are too small to count in the order's name, and over 0.5 μB they would make it ferrimagnetic.", "This is the lowest state found from 13 collinear starts. The list's distances and energies, per Fe, are from rougher runs with fewer k-points, on the structure relaxed from parallel spins. With the two compared states relaxed and with the full k-points, the best other state of short period (spins opposed in none of the pairs at 3.26 Å, none at 4.62 Å and all at 9.74 Å) lies 10.6 meV per Fe higher. An order that turns over less often, as with two layers up and two down, or unevenly, as with one spin in four, lies closer to parallel spins, at +6.8 meV per Fe with the full k-points, but isn't counted as the best other state. The list leaves out further states, from +116 up."]}}